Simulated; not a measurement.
{"formula": "Ba2Pd4Zn3In", "space_group": "P-4m2", "property": "Bader charges", "method": {"name": "r²SCAN, with Bader's analysis of the density", "program": "our DFT code", "known_error": "In our tests on over 100 crystals, our DFT code's and VASP's mean charges of an element differed by 0.01 e in the median, and by about 0.3 e at most, in perchlorates, where our DFT code's match a calculation with all the electrons."}, "notes": ["Sites are numbered by element in the order of the structure's list, and are given only where an element's atoms differ by 0.05 e or more.", "A Bader charge is not an oxidation state: in a salt it's usually smaller, and in an alloy it also counts how the atoms share the space.", "Our own script averages the atoms' charges, and gives any maximum of the density on a bond between two like atoms of a non-metal or metalloid to those atoms.", "Electrons between the atoms, as in an electride, count as an atom's unless the density has a maximum there."], "structure": {"cell": {"a": 4.518, "c": 10.702}, "sites": [["Ba", "2g", 0, 0.5, 0.236], ["Pd", "1a", 0, 0, 0], ["Pd", "1b", 0.5, 0.5, 0], ["Pd", "2g", 0, 0.5, 0.6361], ["Zn", "1c", 0.5, 0.5, 0.5], ["Zn", "2g", 0, 0.5, 0.8827], ["In", "1d", 0, 0, 0.5]], "relaxed_in": "r²SCAN", "starting_structure": "a calculated one from the Alexandria database"}, "values": {"mean_charges_e": {"Ba": 1.27, "Pd": -0.81, "Zn": 0.13, "In": 0.3}, "charges_of_unlike_sites_e": {"Pd1": -0.64, "Pd2": -0.65, "Pd3": -0.97}, "mean_basin_volumes_Å3": {"Ba": 25.5, "Pd": 23.9, "Zn": 16.8, "In": 21.7}}, "ground_state": {"method": "r²SCAN", "program": "our DFT code", "energy_above_hull_meV_per_atom": 71, "magnetic_order": "none"}, "run_times": {"this_property": ["Our DFT code, r²SCAN single point with Bader charges (10 atoms, 384 k-points): 40 s on 4 vCPUs (AMD EPYC)."]}}